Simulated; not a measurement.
{"formula": "Hf5FeZn4", "space_group": "P4/mmm", "property": "orbital make-up of the electronic states", "method": {"name": "r²SCAN, with Löwdin's projections of the states", "program": "our DFT code", "known_error": "In our tests on 61 crystals, our DFT code and VASP agreed within 0.05 eV on a centre and 1 point on a share nine times in ten, but another choice of orbitals often changes a share by 10 to 60% of itself, and typically moves a centre by 0.1 eV, or by 0.3 for an early metal's d and 0.7 for a metal's p."}, "notes": ["Our DFT code projects the states on free atoms' orbitals, made orthogonal by Löwdin's method, and our own script averages over energy, so counts and shares are approximate.", "A shell's centre is the mean energy of the middle 80% of its filled states, over all its element's atoms, and its marks are the means around their 10% and 90% points. Its count includes its share of the bonds, so a formally empty shell has one too.", "In our tests against measurement (in arXiv:1505.05245 and arXiv:2007.11150), r²SCAN put the d states of Zn and Cd 1.6 to 3.2 eV too high.", "Energies are from the Fermi level, and states are counted down to −12 eV, or −17 for Hf 5d and Zn 3d. A shell may have gaps between its marks, so its centre is a mean and needn't be a level. Weight in a distant band can pull a mark far out, and the centre too.", "Densities of states are of both spins, and are converged to about 5%, except beside narrow peaks and in dips. Those at the Fermi level are averaged over about 0.1 eV, so beside a steep edge they take in its tail.", "The rest of the states lies in shells that aren't named, such as most elements' outer s, or in no orbital, as between the atoms. Most metals' empty p shells aren't projected on, so their neighbours' counts and shares take in part of that weight.", "These states are calculated without spin–orbit coupling, which would split Hf 5d.", "The remaining notes are on the crystal's structure and ground state.", "r²SCAN puts the magnetic metals Cr, Fe and Co too low in energy beside many of their compounds, so one that has been made can seem unstable, most of all where that element is among its competing phases.", "r²SCAN can give a metal moments that are too large, or that the real one lacks, and can choose the wrong order."], "caution": "The crystal's structure or ground state is in some doubt; see the notes after the results.", "structure": {"cell": {"a": 3.254, "c": 16.353}, "sites": [["Hf", "1a", 0, 0, 0], ["Hf", "2g", 0, 0, 0.2028], ["Hf", "2g", 0, 0, 0.4077], ["Fe", "1d", 0.5, 0.5, 0.5], ["Zn", "2h", 0.5, 0.5, 0.1011], ["Zn", "2h", 0.5, 0.5, 0.3044]], "relaxed_in": "r²SCAN", "starting_structure": "a calculated one from the Alexandria database"}, "values": {"filled_shells": {"Hf 5d": {"electrons_per_atom": 3.5, "centre_eV": -2.1, "lower_mark_eV": -5.3, "upper_mark_eV": -0.5}, "Fe 3d": {"electrons_per_atom": 6.9, "centre_eV": -1.84, "lower_mark_eV": -3.1, "upper_mark_eV": -0.7}, "Zn 3d": {"electrons_per_atom": 9.9, "centre_eV": -7.45, "lower_mark_eV": -7.7, "upper_mark_eV": -7.2}}, "states_at_the_fermi_level_per_eV_per_atom": 0.37, "mean_states_per_eV_per_atom_in_ranges_from_the_fermi_level": {"−1.5 to 0 eV": 0.81, "−0.3 to 0 eV": 0.38, "0 to 0.3 eV": 0.35, "0 to 1.5 eV": 0.6}, "shares_at_the_fermi_level_percent": {"Hf 5d": 70, "Fe 3d": 10, "Zn 3d": 1, "the rest": 19}, "states_at_the_fermi_level_per_eV_per_atom_of_its_element": {"Hf 5d": 0.52, "Fe 3d": 0.39, "Zn 3d": 0.009}}, "ground_state": {"method": "r²SCAN", "program": "our DFT code", "energy_above_hull_meV_per_atom": 15, "magnetic_order": "ferromagnetic", "kind_of_order_is_decided_in_this_method": false}, "notes_on_the_results": {"notes": ["Within 1.5 eV of the Fermi level the density of states, per eV and atom and averaged over about 0.1 eV, is highest (1.04) at −0.70 eV. It stays above half of that from −2.98 to −0.28 eV, which reaches beyond those 1.5 eV. Within 1.5 eV of the Fermi level it is lowest (0.32) at +0.25 eV.", "The remaining notes are on the crystal's structure and ground state.", "The magnetic order is undecided, since the lowest states are too close to rank with confidence."]}, "run_times": {"this_property": ["Our DFT code, r²SCAN single point with density of states (10 atoms, 363 k-points, 1,600-point k-mesh for the density of states, spin-polarised): 86 s on 16 vCPUs (Intel Xeon)."]}}